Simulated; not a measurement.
{"formula": "ZnCr2O4", "space_group": "P1", "property": "relaxed structure and formation energy", "method": {"name": "r²SCAN+U (U = 1 eV on Cr)", "program": "dft", "known_error": "On oxides and halides with a U in our tests, it missed measured formation enthalpies by 0.03 eV per atom and volumes by 1% on average. Its competing phases and elements may have used any of our builds. Put on one zero, their energies agreed within 0.13 meV per atom in nine of ten, but about one magnetic run in fifty ended in another state."}, "notes": ["A learned potential took the relaxation's first steps, and DFT finished it. No distortion of lower symmetry was looked for, except any that an order of spins or orbitals brings, so the crystal may be unstable against one.", "The hull is built from a list of measured and predicted phases of these elements, in the same method. Most of those were relaxed by a learned potential and then loosely by DFT, which in a few left the potential's cell as it was.", "The energies of the metals with a U, and of O₂, F₂ and Cl₂, each have a shift that is fitted to measured formation enthalpies.", "A label such as Zn1 counts that element's sites, in the structure's order.", "The formation energy is relative to hcp Zn, Cr's fitted energy and O₂'s fitted energy.", "Its gap is called direct or indirect in the zone of the magnetic cell, which is twice as large as the crystal's primitive cell and folds its bands.", "In our tests on oxides, the gap in r²SCAN with a U missed measured ones by 0.5 eV on average, and was about as often too wide as too narrow.", "r²SCAN+U can choose the wrong magnetic order, or give one to a crystal that really has none.", "With a U, an order of the d orbitals can distort a crystal far more than it really does."], "caution": "Some of these results are doubtful; see the notes after them.", "values": {"formation_energy_eV_per_atom": -2.207, "energy_above_hull_meV_per_atom": 54, "band_gap_eV": 1.43, "gap_is_direct": true, "least_direct_gap_eV": 1.43, "density_g_per_cm3": 5.34, "volume_Å3_per_atom": 10.36, "magnetic_order": "antiferromagnetic", "kind_of_order_is_decided_in_this_method": false, "net_moment_μB_per_formula_unit": 0.0, "dimensions_of_bonding": 3, "is_polar": true, "nearest_neighbours_Å": {"Cr–O": 1.89, "Zn–O": 1.93}, "neighbours": {"Zn1": "6 O at 2.02 to 2.16 Å [ZnO₆ octahedron, angles 82 to 98°]", "Zn2, Zn3, Zn4, Zn5 and Zn6": "4 O at 1.93 to 2.04 Å [ZnO₄ tetrahedron, angles 107 to 114°]", "Cr1, Cr2, Cr3, Cr4, Cr5, Cr6, Cr7, Cr8, Cr10, Cr11 and Cr12": "6 O at 1.97 to 2.05 Å [CrO₆ octahedron, angles 84 to 96°]", "Cr9": "4 O at 1.89 to 1.96 Å [CrO₄ tetrahedron, angles 105 to 120°]", "O1, O2, O5, O6, O7, O8, O9, O10, O11, O12, O13, O14, O15, O17, O19, O20, O22, O23 and O24": "1 Zn at 1.96 to 2.16 Å and 3 Cr at 1.89 to 2.02 Å", "O3, O4 and O18": "2 Zn at 1.93 to 2.06 Å and 2 Cr at 1.97 to 1.98 Å", "O16": "4 Cr at 1.96 to 2.05 Å", "O21": "3 Cr (1 at 1.91 and 2 at 1.99 Å) and 1 Zn at 2.11 Å"}, "shortest_distances_of_other_pairs_Å": {"Cr–Cr": 2.91, "Zn–Cr": 2.91, "Zn–Zn": 3.42}, "lowest_mixture_of_other_formulas": [{"formula": "Zn6Cr9O20", "space_group": "R-3m", "share_of_atoms": 0.769, "formation_energy_eV_per_atom": -2.175, "structure_is_by_analogy": true}, {"formula": "Cr2O3", "space_group": "R-3c", "share_of_atoms": 0.22, "formation_energy_eV_per_atom": -2.375, "structure_is_from": "the Materials Project"}, {"formula": "Zn", "share_of_atoms": 0.011}], "energy_above_that_mixture_meV_per_atom": -12}, "measured": ["Measured on ZnCr2O4 (cubic, Fd-3m): density 5.3 g/cm³ (288 K).", "Measured on ZnCr2O4 (Fd-3m): density 5.367 g/cm³.", "Measured on ZnCr2O4 (Fd-3m): density 5.29 g/cm³ (298 K).", "Measured on ZnCr2O4 (Fd-3m): formation enthalpy -1539 kJ/mol (third-law analysis of published high-temperature equilibria).", "Measured on ZnCr2O4 (Fd-3m): formation enthalpy -1548.1 kJ/mol (298 K).", "Measured on ZnCr2O4 (Fd-3m): volume 10.32 Å³/atom (298 K, diffraction)."], "structure": {"cell": {"a": 5.883, "b": 5.886, "c": 14.503, "alpha": 89.4, "beta": 89.95, "gamma": 60.03}, "sites": [["Zn", "1a", 0, 0, 0], ["Zn", "1a", 0.0011, 0.9944, 0.6224], ["Zn", "1a", 0.3285, 0.3417, 0.2892], ["Zn", "1a", 0.3313, 0.3401, 0.0437], ["Zn", "1a", 0.6699, 0.6568, 0.7051], ["Zn", "1a", 0.9966, 0.0049, 0.3736], ["Cr", "1a", 0.1731, 0.153, 0.8291], ["Cr", "1a", 0.1742, 0.6515, 0.83], ["Cr", "1a", 0.3234, 0.8476, 0.1663], ["Cr", "1a", 0.3336, 0.3261, 0.6631], ["Cr", "1a", 0.4993, 0.4986, 0.4972], ["Cr", "1a", 0.5004, 0.9997, 0.4977], ["Cr", "1a", 0.6605, 0.6734, 0.3319], ["Cr", "1a", 0.6672, 0.1554, 0.8298], ["Cr", "1a", 0.6742, 0.6509, 0.9564], ["Cr", "1a", 0.8283, 0.845, 0.1662], ["Cr", "1a", 0.8294, 0.3442, 0.1659], ["Cr", "1a", 0.9982, 0.5008, 0.4982], ["O", "1a", 0.0028, 0.9881, 0.7588], ["O", "1a", 0.0341, 0.4742, 0.7512], ["O", "1a", 0.1459, 0.1684, 0.0885], ["O", "1a", 0.1516, 0.6966, 0.0907], ["O", "1a", 0.1809, 0.1778, 0.5769], ["O", "1a", 0.1829, 0.633, 0.5778], ["O", "1a", 0.3291, 0.8239, 0.9072], ["O", "1a", 0.3302, 0.3348, 0.426], ["O", "1a", 0.3364, 0.3204, 0.9032], ["O", "1a", 0.3594, 0.8215, 0.4197], ["O", "1a", 0.4883, 0.4732, 0.7501], ["O", "1a", 0.4891, 0.0195, 0.7501], ["O", "1a", 0.5098, 0.5252, 0.2451], ["O", "1a", 0.5103, 0.9791, 0.246], ["O", "1a", 0.6372, 0.1792, 0.5776], ["O", "1a", 0.6558, 0.6867, 0.0909], ["O", "1a", 0.6652, 0.6644, 0.5701], ["O", "1a", 0.688, 0.1673, 0.0895], ["O", "1a", 0.8166, 0.3662, 0.4188], ["O", "1a", 0.8172, 0.8203, 0.4189], ["O", "1a", 0.843, 0.3105, 0.9024], ["O", "1a", 0.8462, 0.8263, 0.9075], ["O", "1a", 0.963, 0.5261, 0.2464], ["O", "1a", 0.9931, 0.0114, 0.2384]], "relaxed_in": "r²SCAN+U (U = 1 eV on Cr)", "before_relaxation": {"source": "a calculated one from the Materials Project", "space_group": "P3m1", "cell": {"a": 5.997, "c": 14.739}, "sites": [["Zn", "1a", 0, 0, 0], ["Zn", "1a", 0, 0, 0.2494], ["Zn", "1a", 0, 0, 0.6215], ["Zn", "1b", "1/3", "2/3", 0.3347], ["Zn", "1b", "1/3", "2/3", 0.5779], ["Zn", "1c", "2/3", "1/3", 0.9171], ["Cr", "1b", "1/3", "2/3", 0.9588], ["Cr", "1c", "2/3", "1/3", 0.2916], ["Cr", "1c", "2/3", "1/3", 0.6687], ["Cr", "3d", 0.1677, 0.8323, 0.7922], ["Cr", "3d", 0.5, 0.5, 0.1251], ["Cr", "3d", 0.8342, 0.1658, 0.4573], ["O", "1a", 0, 0, 0.3854], ["O", "1a", 0, 0, 0.8625], ["O", "1b", "1/3", "2/3", 0.1965], ["O", "1b", "1/3", "2/3", 0.7195], ["O", "1c", "2/3", "1/3", 0.0528], ["O", "1c", "2/3", "1/3", 0.5317], ["O", "3d", 0.155, 0.845, 0.5332], ["O", "3d", 0.1821, 0.8179, 0.0451], ["O", "3d", 0.4843, 0.5157, 0.8712], ["O", "3d", 0.516, 0.484, 0.3779], ["O", "3d", 0.8179, 0.1821, 0.2038], ["O", "3d", 0.8399, 0.1601, 0.7165]]}}, "notes_on_the_results": {"notes": ["The crystal's structure is within 0.1 Å of space group Cm.", "The crystal's relaxation began in space group P3m1 with 42 atoms in the primitive cell, and didn't keep that symmetry.", "Through its 6 O, Zn1 shares edges with 6 Cr, and corners with 3 Zn (Zn–O–Zn 119 to 122°) and 3 Cr. Through their 4 O, Zn2, Zn3, Zn5 and Zn6 each share corners with 12 Cr. Through its 4 O, Zn4 shares corners with 3 Zn (Zn–O–Zn 119 to 122°) and 9 Cr. Through its 4 to 6 O, each Cr shares edges with 0 to 1 Zn and 0 to 6 Cr, and corners with 3 to 6 Zn and 0 to 9 Cr (Cr–O–Cr 116 to 126°).", "The crystal lies 54 meV per atom above another structure of this formula, a measured one (COD 9003703) in space group Fd-3m. That structure has a formation energy of −2.261 eV per atom and 10.3 Å³ per atom, and is listed with 14 atoms in its primitive cell. On its own mesh of k-points, that structure's gap is 3.2 eV in r²SCAN+U (a full calculation may find another magnetic order, and a gap that differs by about 1 eV).", "The magnetic order is undecided, since the states that were compared may fill their orbitals differently.", "Occupations of the d shells' natural orbitals, out of 1 for each spin, with U = 1 eV on Cr: Cr4, majority 0.98 × 3, 0.31, 0.30 and minority 0.24 × 2, 0.09 × 3; Cr7, majority 0.98 × 3, 0.31, 0.30 and minority 0.24 × 2, 0.09 × 3; Cr9, majority 0.98 × 2, 0.97, 0.29, 0.28 and minority 0.20, 0.19, 0.15, 0.10, 0.09; Cr1, majority 0.98 × 3, 0.32, 0.30 and minority 0.24 × 2, 0.09 × 3. Other sites are left out.", "The electrons with a U may settle in several states, and this is the lowest that a search found in this cell. The orbitals with a U have less symmetry than the starting structure, and the atoms were free to follow."]}, "run_times": {"relaxation_and_ground_state": ["The learned potential PET-OMat, first guess at the structure, which DFT may not use (42 atoms): 16 s on 4 vCPUs (AMD EPYC).", "r²SCAN+U single point, 89 runs (spin-polarised): from 13 s (42 atoms, 36 k-points, light settings) to 8.9 min (84 atoms, 72 k-points) on 16 vCPUs, summing to 67 min.", "r²SCAN+U single point (42 atoms, 36 k-points, light settings): 44 s on 4 vCPUs (Intel Xeon).", "r²SCAN+U search for the lowest filling of the orbitals, 3 runs (spin-polarised, light settings): from 74 s (84 atoms, 4 k-points) to 2.8 min (42 atoms, 9 k-points) on 16 vCPUs (Intel Xeon), summing to 6.7 min.", "r²SCAN+U relaxation, 4 runs (spin-polarised): from 43 s (42 atoms, 36 k-points, 6 steps) to 5.7 min (84 atoms, 12 k-points, 12 steps) on 16 vCPUs (Intel Xeon), summing to 14 min.", "r²SCAN+U single point with band energies, 2 runs (84 atoms, 72 k-points, spin-polarised): 11 min (bands at 61 k-points) and 13 min (bands at 45 k-points) on 16 vCPUs (Intel Xeon).", "Together these used 30 vCPU-hours."]}}